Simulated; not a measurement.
{"formula": "Ba3Sb2", "space_group": "R-3c", "property": "relaxed structure and formation energy", "method": {"name": "r²SCAN+rVV10", "program": "dft"}, "notes": ["A learned potential took the relaxation's first steps, and DFT finished it. No distortion of lower symmetry was looked for, except any that an order of spins or orbitals brings, so the crystal may be unstable against one.", "The values with spin–orbit coupling rest on a further run, with no atom moved. All the others leave it out.", "The hull is built from a list of measured and predicted phases of these elements, in the same method. Most of those were relaxed by a learned potential and then loosely by DFT, which in a few left the potential's cell as it was.", "The formation energy is relative to bcc Ba and rhombohedral Sb.", "The gap in r²SCAN+rVV10 is typically 20 to 30% too narrow, by our tests."], "values": {"formation_energy_eV_per_atom": -1.19, "energy_above_hull_meV_per_atom": 109, "cohesive_energy_eV_per_atom": 3.64, "band_gap_eV": 1.25, "gap_is_direct": false, "least_direct_gap_eV": 1.36, "density_g_per_cm3": 4.25, "volume_Å3_per_atom": 51.18, "magnetic_order": "none", "formation_energy_with_spin_orbit_eV_per_atom": -1.193, "band_gap_with_spin_orbit_eV": 1.19, "least_direct_gap_with_spin_orbit_eV": 1.24, "dimensions_of_bonding": 3, "is_polar": false, "nearest_neighbours_Å": {"Ba–Sb": 3.43}, "neighbours": {"Ba": "4 Sb (2 at 3.43 and 2 at 3.53 Å)", "Sb": "6 Ba (3 at 3.43 and 3 at 3.53 Å) [octahedron, angles 78 to 105°]"}, "lowest_mixture_of_other_formulas": [{"formula": "Ba5Sb3", "space_group": "P6_3/mcm", "share_of_atoms": 0.64, "formation_energy_eV_per_atom": -1.262, "structure_is_from": "the Materials Project"}, {"formula": "Ba5Sb4", "space_group": "Cmce", "share_of_atoms": 0.36, "formation_energy_eV_per_atom": -1.316, "structure_is_from": "the Materials Project"}], "energy_above_that_mixture_meV_per_atom": 91}, "measured": ["Measured on Ba3Sb2 (phase not stated): formation enthalpy -733 kJ/mol."], "structure": {"cell": {"a": 8.829, "c": 22.742}, "sites": [["Ba", "18e", 0.2907, 0, 0.25], ["Sb", "12c", 0, 0, 0.1434]], "relaxed_in": "r²SCAN+rVV10", "before_relaxation": {"source": "a calculated one from the Alexandria database", "space_group": "R-3c", "cell": {"a": 8.868, "c": 23.13}, "sites": [["Ba", "18e", 0.2907, 0, 0.25], ["Sb", "12c", 0, 0, 0.1444]]}}, "notes_on_the_results": {"notes": ["The crystal lies 109 meV per atom above another structure of this formula, one from our own calculations in space group Pnma. That structure has a formation energy of −1.299 eV per atom and 43.3 Å³ per atom, and is listed with 20 atoms in its primitive cell. On its own mesh of k-points, that structure's gap is 0.8 eV in r²SCAN+rVV10 (a full calculation, which looks between those k-points, may find it up to 1 eV narrower, or closed).", "No moments survive from a start with parallel spins.", "The band gap is indirect, from the zone-boundary point k = (0, 0.5, 1) to Γ. The least direct gap lies at Γ. Here k is in the reciprocal axes of the conventional cell."], "on_the_method": {"known_error": "On compounds with a large volume per atom in our tests, it missed measured formation enthalpies by 0.06 eV per atom and volumes by 1.7% on average. Its competing phases and elements may have used any of our builds. Put on one zero, their energies agreed within 0.13 meV per atom in nine of ten, but about one magnetic run in fifty ended in another state."}}, "run_times": {"relaxation_and_ground_state": ["The learned potential PET-MAD, first guess at the structure, which DFT may not use (10 atoms): 15 s on 4 vCPUs (AMD EPYC).", "r²SCAN+rVV10 single point, 2 runs (10 atoms): 9 s (16 k-points) and 15 s (25 k-points, spin-polarised) on 4 vCPUs (Intel Xeon).", "r²SCAN+rVV10 relaxation (10 atoms, 25 k-points, 5 steps): 18 s on 4 vCPUs (Intel Xeon).", "r²SCAN+rVV10 relaxation (10 atoms, 108 k-points, 2 steps): 9 s on 16 vCPUs (Intel Xeon).", "r²SCAN+rVV10 single point with band energies (10 atoms, 25 k-points, bands at 35 k-points): 11 s on 16 vCPUs (Intel Xeon).", "r²SCAN+rVV10 single point with band energies, 2 runs (10 atoms, 25 k-points): 12 s (bands at 11 k-points) and 22 s (bands at 20 k-points) on 4 vCPUs.", "r²SCAN+rVV10+SOC single point with band energies (10 atoms, 16 k-points, bands at 8 k-points): 19 s on 16 vCPUs (Intel Xeon).", "Together these used 16 vCPU-minutes."]}}